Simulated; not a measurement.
{"formula": "LaTh3Se4", "space_group": "Cmmm", "property": "relaxed structure and formation energy", "method": {"name": "r²SCAN+rVV10", "program": "our DFT code"}, "notes": ["A learned potential took the relaxation's first steps, and DFT finished it. No distortion of lower symmetry was looked for, except any that an order of spins or orbitals brings, so the crystal may be unstable against one.", "The values with spin–orbit coupling rest on a further run, with no atom moved. All the others leave it out. In our tests on ThN and ThTe, the coupling raised the formation energy by 0.01 eV per atom in our DFT code, but by 0.06 and 0.03 in VASP.", "The hull is built from a list of measured and predicted phases of these elements, in the same method. Most of those were relaxed by a learned potential and then loosely by DFT, which in a few left the potential's cell as it was.", "In our tests the cohesive energies of Th to Cm missed by up to 1 eV per atom.", "The states at the Fermi level are averaged over about 0.1 eV.", "A label such as Th1 counts that element's sites, in the structure's order.", "The formation energy is relative to double hcp La, fcc Th and trigonal Se.", "Our list of phases has no other structure of this formula, so none was compared.", "Thorium has no stable isotope, so this crystal is radioactive."], "values": {"formation_energy_eV_per_atom": -1.865, "energy_above_hull_meV_per_atom": 14, "cohesive_energy_eV_per_atom": 6.13, "band_gap_eV": 0.0, "states_at_fermi_level_per_eV_per_atom": 0.61, "unenhanced_sommerfeld_coefficient_mJ_per_K2_per_mol_of_atoms": 1.43, "density_g_per_cm3": 9.05, "volume_Å3_per_atom": 26.4, "magnetic_order": "none", "formation_energy_with_spin_orbit_eV_per_atom": -1.855, "band_gap_with_spin_orbit_eV": 0.0, "states_at_fermi_level_with_spin_orbit_per_eV_per_atom": 0.61, "dimensions_of_bonding": 3, "is_polar": false, "nearest_neighbours_Å": {"Th–Se": 2.96, "La–Se": 2.99}, "neighbours": {"La": "6 Se at 2.99 Å [LaSe₆ octahedron]", "Th1": "6 Se (4 at 2.96 and 2 at 2.97 Å) [ThSe₆ octahedron]", "Th2": "6 Se at 2.98 Å [ThSe₆ octahedron]", "Se1": "4 Th (2 at 2.96 and 2 at 2.98 Å) and 2 La at 2.99 Å", "Se2": "5 Th (1 at 2.97 and 4 at 2.98 Å) and 1 La at 2.99 Å"}, "lowest_mixture_of_other_formulas": [{"formula": "ThSe", "space_group": "P4/nmm", "share_of_atoms": 0.75, "formation_energy_eV_per_atom": -1.748, "structure_is_from": "our own calculations"}, {"formula": "LaSe", "space_group": "Fm-3m", "share_of_atoms": 0.25, "formation_energy_eV_per_atom": -2.274, "structure_is_from": "the Materials Project"}], "energy_above_that_mixture_meV_per_atom": 14}, "structure": {"cell": {"a": 8.432, "b": 11.917, "c": 4.204}, "sites": [["La", "2a", 0, 0, 0], ["Th", "2b", 0.5, 0, 0], ["Th", "4f", 0.25, 0.25, 0.5], ["Se", "4h", 0.2526, 0, 0.5], ["Se", "4i", 0, 0.2511, 0]], "relaxed_in": "r²SCAN+rVV10", "before_relaxation": {"source": "a calculated one from the Alexandria database", "space_group": "Cmmm", "cell": {"a": 8.375, "b": 11.948, "c": 4.271}, "sites": [["La", "2a", 0, 0, 0], ["Th", "2b", 0.5, 0, 0], ["Th", "4f", 0.25, 0.25, 0.5], ["Se", "4h", 0.2525, 0, 0.5], ["Se", "4i", 0, 0.2511, 0]]}}, "notes_on_the_results": {"notes": ["Through its 6 Se, La shares edges with 2 La and 10 Th, and corners with 6 Th. Through its 6 Se, Th1 shares edges with 2 La and 10 Th, and corners with 6 La. Through its 6 Se, Th2 shares edges with 4 La and 8 Th, and corners with 6 Th (Th–Se–Th 179 to 180°).", "No lower state came from starting with parallel or opposed spins."], "on_the_method": {"known_error": "On compounds with a large volume per atom in our tests, it missed measured formation enthalpies by 0.06 eV per atom and volumes by 1.7% on average. Its competing phases and elements may have used any of our builds. Put on one zero, their energies agreed within 0.13 meV per atom in nine of ten, but about one magnetic run in fifty ended in another state."}}, "run_times": {"relaxation_and_ground_state": ["The learned potential PET-MAD, first guess at the structure, which DFT may not use (8 atoms): 15 s on 4 vCPUs (Intel Xeon).", "Our DFT code, r²SCAN+rVV10 single point, 6 runs (8 atoms): from 5 s (144 k-points, light settings) to 13 s (144 k-points, spin-polarised, light settings) on 4 vCPUs (AMD EPYC), summing to 64 s.", "Our DFT code, r²SCAN+rVV10 single point, 5 runs: from 6 s (8 atoms, 144 k-points, spin-polarised, light settings) to 23 s (16 atoms, 72 k-points, spin-polarised, light settings) on 16 vCPUs, summing to 72 s.", "Our DFT code, r²SCAN+rVV10 relaxation, 2 runs (8 atoms): 15 s (225 k-points, 5 steps) and 16 s (432 k-points, 4 steps) on 16 vCPUs (Intel Xeon).", "Our DFT code, r²SCAN+rVV10 single point with band energies (8 atoms, 240 k-points, bands at 188 k-points): 12 s on 16 vCPUs (Intel Xeon).", "Our DFT code, r²SCAN+rVV10 single point with density of states (8 atoms, 96 k-points, 768-point k-mesh for the density of states): 11 s on 16 vCPUs (Intel Xeon).", "Our DFT code, r²SCAN+rVV10+SOC single point with density of states (8 atoms, 96 k-points, 768-point k-mesh for the density of states): 37 s on 16 vCPUs (Intel Xeon).", "Together these used 49 vCPU-minutes."]}}